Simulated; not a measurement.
{"material": "amorphous Si₄₈N₄₀H₁₂ at 2.403 g/cm³", "family": "covalent amorphous films", "design": {"base": "Si", "second": "N", "second_percent": 40, "third": "H", "third_percent": 12, "fourth": null, "fourth_percent": 0, "packing": 88}, "nominal_atomic_percent": {"H": 12.0, "N": 40.0, "Si": 48.0}, "method": "One cell of this glass, which learned potentials quenched from the melt and DFT then relaxed. One cell's values scatter about the glass's. Springs hindered gas molecules from forming while it was hot, and where there is Si they also hinder any O from bonding to C or H. The density is an input. So fast a quench leaves far more dangling bonds than a real film has, and the composition may really crystallise or unmix. VASP then calculated the cells in r²SCAN+rVV10 at one k-point, without spin. A cell counts as relaxed if no force is over 0.15 eV/Å. A learned potential proposes how the ions follow a strain or a field, and directions in which it slides are pinned. That can leave one cell's modulus a fifth too high. The moduli are Voigt's averages, an upper bound. Neighbours are counted within 0.4 Å of the sum of their covalent radii but not across four-membered rings, and their means are over the atoms other than hydrogen. The mean bond length averages each kind of bond's median, and leaves out bonds to hydrogen. The formation energy is from the elements' crystals and molecules, whose runs had their own cutoff and k-meshes, with no correction. The electrons' responses are plain r²SCAN's. The spectrum is of independent electrons on a finer mesh, with the empty bands raised by HSE06's shift. The index is at 633 nm, from ε∞ in a finite field, with that spectrum's dispersion. A defect's absorption can pull a cell's index below √ε∞.", "check_against_measurements": {"summary": "Against measurements on deposited films, at their measured densities, this method's mean error, and its root-mean-square error in a change, were: Young's modulus 15% high and 31% (9 cases, and 4 with no value); index 31% high and 76% (10 cases, and 7 with no value); dielectric constant κ 4% low and 23% (13 cases, and 1 with no value). Over amorphous materials of all sorts, they were 1% high and 2% for 50 bond lengths, and 1% high and 13% for 53 coordination numbers. The index did no better than predicting no change. No formation energy or thermal conductivity was compared.", "properties": {"Young's modulus": {"bar": "missed, with an error in a change of 31%, against a bar of 22% and 143% for predicting no change", "least_change_taken_as_resolved": "37%"}, "dielectric constant κ": {"bar": "missed, with an error in a change of 23%, against a bar of 15% and 40% for predicting no change", "least_change_taken_as_resolved": "27%"}, "mean bond length": {"bar": "missed, with an error in a change of 2.7% among films, against a bar of 2% and 22% for predicting no change", "least_change_taken_as_resolved": "4%"}, "mean coordination number": {"bar": "missed, with an error in a change of 13% (15% among films), against a bar of 10% and 69% for predicting no change", "least_change_taken_as_resolved": "17%"}}, "failed": {"refractive index": "an error in a change of 76%, against a bar of 3.5% and 18% for predicting no change"}}, "atoms_in_the_cell": {"H": 13, "N": 43, "Si": 52}, "density_g_per_cm3": 2.403, "youngs_modulus_gpa": 165.066, "mean_coordination": 3.516, "mean_bond_length_angstrom": 1.894, "formation_energy_ev_per_atom": -0.683, "pressure_gpa": -4.277, "static_dielectric_constant": 9.035, "refractive_index": 2.568, "bulk_modulus_gpa": 102.023, "shear_modulus_gpa": 67.081, "electronic_dielectric_constant": 5.678, "hse06_gap_between_levels_at_gamma_ev": 1.24, "failures": [], "structure_from_the_learned_potential": {"cubic_cell_side_angstrom": 11.278, "positions_angstrom": {"H": [[4.594, 3.053, 4.823], [8.265, 8.166, 2.174], [7.732, 10.457, 1.566], [10.979, 3.117, 8.39], [10.625, 2.543, 11.197], [5.604, 1.461, 9.74], [4.977, 0.43, 4.827], [6.898, 5.904, 1.185], [8.506, 2.81, 8.538], [9.183, 10.147, 8.964], [1.159, 0.917, 9.806], [8.26, 8.779, 11.17], [0.458, 7.303, 2.019]], "N": [[4.806, 7.489, 2.774], [8.414, 10.689, 8.584], [9.422, 3.24, 3.86], [7.927, 3.635, 8.74], [2.258, 9.135, 5.051], [5.777, 9.716, 3.387], [1.034, 1.879, 2.757], [10.455, 11.098, 3.771], [9.367, 1.567, 1.894], [5.993, 3.521, 10.992], [7.249, 1.212, 3.927], [6.053, 0.769, 9.149], [9.235, 1.405, 5.888], [9.328, 9.923, 6.06], [5.222, 5.723, 9.462], [7.041, 8.723, 6.822], [7.318, 7.394, 4.445], [1.51, 7.07, 9.307], [4.586, 10.286, 7.422], [8.246, 1.684, 10.55], [2.669, 6.361, 4.139], [0.302, 8.467, 6.826], [4.51, 4.771, 6.776], [2.208, 3.978, 8.05], [10.152, 8.276, 3.982], [0.083, 5.628, 7.543], [0.418, 4.717, 10.308], [8.832, 4.341, 0.187], [9.351, 4.15, 6.421], [7.12, 3.49, 2.212], [6.834, 0.23, 6.558], [4.749, 7.999, 5.465], [0.51, 0.047, 6.095], [8.985, 5.772, 2.742], [7.023, 5.795, 7.042], [6.859, 3.055, 6.159], [4.973, 7.575, 8.027], [9.341, 6.994, 6.214], [2.469, 6.722, 6.735], [3.218, 4.875, 11.045], [11.215, 4.33, 1.86], [11.152, 5.234, 4.674], [4.49, 2.009, 7.269]], "Si": [[2.2, 9.816, 3.401], [3.619, 11.068, 0.147], [10.049, 2.855, 5.442], [5.307, 8.787, 6.918], [1.4, 9.827, 6.411], [1.714, 7.418, 1.212], [4.471, 9.157, 2.282], [1.041, 7.065, 7.642], [1.76, 9.584, 0.267], [10.162, 0.01, 5.461], [5.125, 3.228, 6.189], [2.752, 4.961, 6.681], [7.538, 0.252, 9.807], [7.689, 3.365, 10.425], [7.39, 9.941, 0.219], [10.293, 5.538, 6.211], [5.187, 9.279, 0.017], [5.817, 0.164, 3.626], [4.694, 7.437, 9.732], [2.625, 0.813, 9.524], [4.405, 1.127, 2.018], [8.208, 2.334, 2.962], [5.432, 0.535, 7.559], [10.208, 4.689, 3.278], [5.561, 3.176, 1.397], [2.422, 0.993, 3.473], [10.952, 9.558, 3.047], [7.632, 7.183, 6.17], [1.661, 4.942, 4.554], [3.493, 2.795, 8.566], [1.72, 5.894, 10.656], [3.458, 4.456, 1.468], [8.704, 7.412, 3.349], [10.589, 4.113, 0.234], [10.888, 0.89, 2.483], [5.779, 8.102, 4.077], [7.511, 1.503, 5.641], [2.56, 8.432, 9.679], [9.545, 1.164, 0.257], [3.042, 7.578, 5.335], [5.429, 5.933, 7.747], [10.914, 10.488, 0.789], [1.188, 1.643, 5.718], [10.168, 8.425, 5.77], [2.95, 10.2, 8.118], [0.559, 4.294, 8.587], [7.914, 10.192, 7.011], [7.773, 4.213, 7.106], [7.935, 4.953, 1.595], [1.452, 3.599, 2.52], [4.599, 4.271, 10.102], [3.403, 6.51, 2.587]]}}, "structure_relaxed_by_dft": {"cubic_cell_side_angstrom": 11.278, "positions_angstrom": {"H": [[4.587, 3.04, 4.805], [8.241, 8.179, 2.156], [7.748, 10.458, 1.625], [10.996, 3.09, 8.385], [10.658, 2.526, 11.166], [5.639, 1.525, 9.711], [4.963, 0.442, 4.838], [6.884, 5.923, 1.153], [8.508, 2.808, 8.524], [9.103, 10.028, 9.005], [1.162, 0.918, 9.814], [8.299, 8.789, 11.207], [0.495, 7.241, 2.013]], "N": [[4.803, 7.494, 2.779], [8.365, 10.613, 8.617], [9.413, 3.247, 3.871], [7.911, 3.623, 8.719], [2.241, 9.133, 5.035], [5.784, 9.719, 3.395], [1.028, 1.9, 2.682], [10.471, 11.119, 3.792], [9.344, 1.559, 1.908], [5.99, 3.514, 10.968], [7.239, 1.213, 3.937], [6.038, 0.752, 9.184], [9.231, 1.403, 5.898], [9.315, 9.922, 6.057], [5.204, 5.725, 9.451], [7.029, 8.718, 6.803], [7.316, 7.382, 4.439], [1.512, 7.066, 9.288], [4.592, 10.294, 7.416], [8.26, 1.682, 10.538], [2.664, 6.357, 4.125], [0.298, 8.444, 6.807], [4.514, 4.781, 6.751], [2.236, 4.039, 8.071], [10.125, 8.301, 3.97], [0.101, 5.614, 7.519], [0.411, 4.718, 10.298], [8.824, 4.318, 0.178], [9.351, 4.158, 6.408], [7.112, 3.49, 2.196], [6.844, 0.24, 6.579], [4.741, 7.998, 5.46], [0.492, 11.27, 6.149], [8.977, 5.775, 2.723], [7.016, 5.8, 7.037], [6.867, 3.065, 6.136], [4.961, 7.587, 8.025], [9.333, 6.994, 6.212], [2.477, 6.734, 6.721], [3.215, 4.886, 11.029], [11.197, 4.32, 1.853], [11.146, 5.27, 4.658], [4.543, 2.042, 7.29]], "Si": [[2.219, 9.873, 3.409], [3.646, 11.054, 0.132], [10.101, 2.836, 5.459], [5.3, 8.786, 6.909], [1.383, 9.809, 6.419], [1.73, 7.419, 1.187], [4.461, 9.172, 2.304], [1.044, 7.056, 7.624], [1.771, 9.594, 0.255], [10.178, 0.016, 5.488], [5.137, 3.237, 6.168], [2.757, 4.984, 6.674], [7.528, 0.227, 9.836], [7.687, 3.362, 10.406], [7.42, 9.941, 0.272], [10.291, 5.539, 6.2], [5.218, 9.248, 0.03], [5.808, 0.17, 3.64], [4.689, 7.445, 9.732], [2.621, 0.807, 9.5], [4.38, 1.11, 2.03], [8.197, 2.347, 2.982], [5.44, 0.54, 7.576], [10.195, 4.69, 3.282], [5.561, 3.146, 1.375], [2.372, 1.065, 3.573], [10.941, 9.588, 3.048], [7.626, 7.181, 6.162], [1.643, 4.944, 4.535], [3.481, 2.799, 8.544], [1.717, 5.887, 10.639], [3.454, 4.444, 1.456], [8.692, 7.417, 3.329], [10.58, 4.107, 0.228], [10.886, 0.923, 2.505], [5.781, 8.099, 4.079], [7.523, 1.504, 5.647], [2.552, 8.437, 9.659], [9.529, 1.156, 0.279], [3.035, 7.579, 5.312], [5.42, 5.943, 7.736], [10.964, 10.536, 0.805], [1.326, 1.603, 6.013], [10.15, 8.427, 5.765], [2.954, 10.195, 8.104], [0.565, 4.284, 8.57], [7.908, 10.183, 7.01], [7.78, 4.216, 7.085], [7.919, 4.961, 1.575], [1.429, 3.59, 2.491], [4.59, 4.267, 10.085], [3.414, 6.502, 2.581]]}}, "run_times": ["melt and quenches on learned NEPs in LAMMPS, and an anneal on PET-MAD-S 1.6, 6 runs (107 to 111 atoms): 4,183 to 10,450 s each on 4 vCPUs (AMD EPYC).", "r²SCAN+rVV10 relaxation in VASP, 6 runs (107 to 111 atoms): 430 to 1,419 s each on 16 vCPUs (AMD EPYC, Intel Xeon).", "r²SCAN response to a field in VASP, 3 runs (108 atoms): 1,183 to 1,389 s each on 16 vCPUs (AMD EPYC, Intel Xeon).", "r²SCAN response to a field in VASP (again, by damped steps, as the Born charges had missed their sum rule), 2 runs (108 atoms): 2,803 to 4,404 s each on 16 vCPUs (AMD EPYC, Intel Xeon).", "r²SCAN+rVV10 force constants in VASP, 3 runs (108 atoms): 725 to 821 s each on 16 vCPUs (AMD EPYC).", "r²SCAN+rVV10 elastic constants in VASP, 6 runs (107 to 111 atoms): 783 to 1,665 s each on 16 vCPUs (AMD EPYC).", "HSE06 levels in VASP, 4 runs (107 to 108 atoms): 90 to 141 s each on 16 vCPUs (AMD EPYC).", "r²SCAN optical spectrum in VASP, 4 runs (107 to 108 atoms): 364 to 766 s each on 16 vCPUs (AMD EPYC).", "r²SCAN response to a field in VASP, with no result: 102 s on 16 vCPUs (AMD EPYC)."]}